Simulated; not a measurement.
{"formula": "RbNa2NpCl6", "space_group": "R3", "property": "relaxed structure and formation energy", "method": {"name": "r²SCAN+rVV10", "program": "dft", "known_error": "On compounds of Pa to Cm in our tests, with or without rVV10, it missed over 50 measured formation enthalpies by 0.07 to 0.08 eV per atom and 147 volumes by 2.2% on average."}, "notes": ["A learned potential took the relaxation's first steps, and DFT finished it. No distortion of lower symmetry was looked for, except any that an order of spins or orbitals brings, so the crystal may be unstable against one.", "The values with spin–orbit coupling rest on a further run, with no atom moved and the spins started along c. All the others leave it out. With Pa to Cm we haven't tested the coupling's effect on the formation energy against measurement, and it can differ much between functionals and between programs.", "The hull is built from a list of measured and predicted phases of these elements, in the same method. Most of those were relaxed by a learned potential and then loosely by DFT, which in a few left the potential's cell as it was.", "In our tests the cohesive energies of Th to Cm missed by up to 1 eV per atom.", "A label such as Na1 counts that element's sites, in the structure's order.", "The formation energy is relative to bcc Rb, bcc Na, α-Np and Cl₂ molecules.", "Our list of phases has no other structure of this formula, so none was compared.", "A partly filled 5f shell has several states in r²SCAN, and a calculation can end in one that is up to 0.1 eV per atom above the lowest, with another gap and another ranking of the magnetic orders.", "The moments on neptunium are the spins alone, without the orbital moment, which opposes the spin and is usually as large or larger. The real moments on neptunium, and their order, may be quite different, or they may vanish.", "Neptunium has no stable isotope, so this crystal is radioactive.", "r²SCAN+rVV10 can choose the wrong magnetic order, or give one to a crystal that really has none."], "caution": "Some of these results are doubtful; see the notes after them.", "structure": {"cell": {"a": 7.171, "c": 19.383}, "sites": [["Rb", "3a", 0, 0, 0], ["Na", "3a", 0, 0, 0.2105], ["Na", "3a", 0, 0, 0.7242], ["Np", "3a", 0, 0, 0.5265], ["Cl", "9b", -0.0025, 0.322, 0.1269], ["Cl", "9b", 0.1006, 0.7497, 0.2894]], "relaxed_in": "r²SCAN+rVV10", "before_relaxation": {"source": "a calculated one from the Alexandria database", "space_group": "R3", "cell": {"a": 7.325, "c": 20.059}, "sites": [["Rb", "3a", 0, 0, 0], ["Na", "3a", 0, 0, 0.2057], ["Na", "3a", 0, 0, 0.7182], ["Np", "3a", 0, 0, 0.5216], ["Cl", "9b", 0.0087, 0.334, 0.1209], ["Cl", "9b", 0.0929, 0.7346, 0.2797]]}}, "values": {"formation_energy_eV_per_atom": -2.287, "energy_above_hull_meV_per_atom": 62, "cohesive_energy_eV_per_atom": 3.88, "band_gap_eV": 1.94, "gap_is_direct": true, "least_direct_gap_eV": 1.94, "density_g_per_cm3": 3.35, "volume_Å3_per_atom": 28.77, "magnetic_order": "ferromagnetic", "kind_of_order_is_decided_in_this_method": false, "net_moment_μB_per_formula_unit": 4.0, "formation_energy_with_spin_orbit_eV_per_atom": -2.264, "band_gap_with_spin_orbit_eV": 1.89, "dimensions_of_bonding": 3, "is_polar": true, "nearest_neighbours_Å": {"Na–Cl": 2.72, "Np–Cl": 2.76, "Rb–Cl": 3.17}, "neighbours": {"Rb": "6 Cl (3 at 3.17 and 3 at 3.38 Å) [RbCl₆ octahedron, angles 73 to 113°]", "Na1": "6 Cl (3 at 2.72 and 3 at 2.83 Å) [NaCl₆ octahedron, angles 81 to 99°]", "Na2": "6 Cl (3 at 2.76 and 3 at 2.83 Å) [NaCl₆ octahedron, angles 77 to 99°]", "Np": "6 Cl at 2.76 Å [NpCl₆ octahedron, angles 79 to 100°]", "Cl1": "1 Np at 2.76 Å, 2 Na at 2.76 and 2.83 Å and 1 Rb at 3.38 Å", "Cl2": "2 Na at 2.72 and 2.83 Å, 1 Np at 2.76 Å and 1 Rb at 3.17 Å"}, "shortest_distances_of_other_pairs_Å": {"Na–Np": 3.83}, "lowest_mixture_of_other_formulas": [{"formula": "NaCl", "space_group": "Fm-3m", "share_of_atoms": 0.4, "formation_energy_eV_per_atom": -2.147, "structure_is_from": "the Materials Project"}, {"formula": "Rb2NpCl5", "space_group": "Pnma", "share_of_atoms": 0.4, "formation_energy_eV_per_atom": -2.46, "structure_is_by_analogy": true}, {"formula": "NpCl3", "space_group": "P6_3/m", "share_of_atoms": 0.2, "formation_energy_eV_per_atom": -2.533, "structure_is_from": "the Materials Project"}], "energy_above_that_mixture_meV_per_atom": 62}, "notes_on_the_results": {"notes": ["Through its 6 Cl, Na1 shares edges with 3 Np, and corners with 6 Na (Na–Cl–Na 131 to 156°). Through its 6 Cl, Na2 shares a face with 1 Np, and corners with 6 Na (Na–Cl–Na 131 to 156°) and 3 Np. Through its 6 Cl, Np shares a face with 1 Na, edges with 3 Na, and corners with 3 Na. That count leaves out Rb.", "The magnetic order is undecided, since the lowest states are too close to rank with confidence. The spins lie 7.2 Å or more apart and hardly couple, so they would be paramagnetic at all but the lowest temperatures.", "The band gap is direct, at Γ. Both edges of the gap belong to the majority spin. r²SCAN puts the filled 5f levels of neptunium too high and the empty ones too low, so the real gap may be much wider than r²SCAN's, as it was by 1.5 to 2 eV in our tests of three dioxides."]}, "run_times": {"relaxation_and_ground_state": ["The learned potential PET-OMat, first guess at the structure, which DFT may not use (10 atoms): 7 s on 4 vCPUs (AMD EPYC).", "r²SCAN+rVV10 single point, 3 runs (10 atoms, spin-polarised): from 50 s (50 k-points, light settings) to 67 s (50 k-points) on 4 vCPUs, summing to 2.9 min.", "r²SCAN+rVV10 single point, 5 runs (spin-polarised): from 16 s (20 atoms, 25 k-points, light settings) to 99 s (20 atoms, 81 k-points) on 16 vCPUs, summing to 3.8 min.", "r²SCAN+rVV10 relaxation (10 atoms, 50 k-points, spin-polarised, 7 steps): 3.4 min on 16 vCPUs (Intel Xeon).", "r²SCAN+rVV10 single point with band energies, 2 runs (10 atoms, 162 k-points, spin-polarised): 59 s (bands at 3 k-points) and 76 s (bands at 41 k-points) on 16 vCPUs (Intel Xeon).", "r²SCAN+rVV10 single point with band energies (10 atoms, 25 k-points, bands at 11 k-points, spin-polarised): 88 s on 4 vCPUs (AMD EPYC).", "r²SCAN+rVV10+SOC single point with band energies (10 atoms, 25 k-points, bands at 11 k-points): 66 s on 16 vCPUs (Intel Xeon).", "Together these used 3.1 vCPU-hours."]}}